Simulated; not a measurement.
{"formula": "C7H12ClNO6", "space_group": "P-1", "property": "refractive index and optical absorption", "method": {"name": "r²SCAN+rVV10 by independent particles, moved to HSE06's gap, without excitons, local fields, phonons or spin–orbit coupling", "program": "dft", "known_error": "In our tests on three crystals of molecules or rare-gas atoms the refractive index was 6 to 9% too high, partly because their relaxed cells are denser than the measured ones."}, "notes": ["Local fields, which are strong in a molecule or a molecular ion, would lower the index most along its bonds, and can halve the birefringence, though they hardly changed a carbonate's.", "The onsets rest on HSE06's gap, which is too narrow in such crystals, and leave out excitons, which lower a real edge and so take back much of that error, or reverse it. In our two tests, that gap lay 0.3 and 0.4 eV above the measured edge of absorption.", "Coordinates of k are in the reciprocal axes of the conventional cell.", "The remaining notes are on the crystal's structure and ground state.", "In a crystal of molecules, the gap in r²SCAN+rVV10 was typically 35 to 45% narrower than by G₀W₀ in our tests."], "values": {"refractive_index_at_long_wavelengths": 1.74, "electronic_permittivity": 3.01, "refractive_index_at_589_nm": 1.78, "refractive_index_at_589_nm_by_polarisation": {"at 39° from b": 1.53, "at 37° from a": 1.82, "at 21° from c": 1.97}, "birefringence_at_long_wavelengths": 0.373, "birefringence_at_589_nm": 0.438, "abbe_number": 20, "onset_of_direct_absorption_at_1_per_μm_eV": 4.15, "onset_above_band_gap_eV": 0.13, "onset_of_direct_absorption_at_10_per_μm_eV": 4.33, "direct_absorption_at_589_nm_per_μm": 0, "efficiency_of_an_ideal_solar_cell_0.5_μm_thick_by_direct_absorption_percent": 0.0}, "structure": {"cell": {"a": 5.783, "b": 7.87, "c": 10.686, "alpha": 97.6, "beta": 95.21, "gamma": 94.48}, "sites": [["C", "2i", 0.0371, 0.2287, 0.0005], ["C", "2i", 0.077, 0.6263, 0.7621], ["C", "2i", 0.0949, 0.1535, 0.8769], ["C", "2i", 0.1157, 0.2758, 0.2279], ["C", "2i", 0.1736, 0.2067, 0.1117], ["C", "2i", 0.1591, 0.6751, 0.9891], ["C", "2i", 0.2149, 0.6031, 0.8704], ["H", "2i", 0.0176, 0.8497, 0.3938], ["H", "2i", 0.1312, 0.7162, 0.4637], ["H", "2i", 0.1502, 0.2285, 0.4153], ["H", "2i", 0.2481, 0.488, 0.6448], ["H", "2i", 0.2355, 0.7025, 0.1668], ["H", "2i", 0.3245, 0.1338, 0.104], ["H", "2i", 0.3465, 0.377, 0.3816], ["H", "2i", 0.3131, 0.0282, 0.7887], ["H", "2i", 0.2823, 0.9324, 0.5829], ["H", "2i", 0.373, 0.1676, 0.3351], ["H", "2i", 0.3635, 0.5273, 0.8649], ["H", "2i", 0.4569, 0.0959, 0.6346], ["O", "2i", 0.0255, 0.833, 0.2235], ["O", "2i", 0.0548, 0.8218, 0.4796], ["O", "2i", 0.114, 0.5597, 0.6442], ["O", "2i", 0.2818, 0.0684, 0.8781], ["O", "2i", 0.2955, 0.646, 0.0899], ["O", "2i", 0.4071, 0.9789, 0.6508], ["N", "2i", 0.2543, 0.2597, 0.3453], ["Cl", "2i", 0.4746, 0.6444, 0.3792]], "relaxed_in": "r²SCAN+rVV10", "starting_structure": "a measured one from the Crystallography Open Database"}, "ground_state": {"method": "r²SCAN+rVV10", "program": "dft", "energy_above_hull_meV_per_atom": 110, "magnetic_order": "none"}, "notes_on_the_results": {"notes": ["Every transition is moved up by 0.78 eV, which makes the least direct gap 4.02 eV, as in HSE06. That is also its band gap.", "The transition across r²SCAN+rVV10's least direct gap, at the zone-boundary point k = (0.5, 0, 0), is forbidden or nearly so: its Kane energy 2|p|²/m is under 0.01 eV. The first transition at that point whose mean Kane energy is 1 eV or more lies 0.52 eV higher.", "Some polarisation reaches 1 per μm at 4.10 eV, and at 4.76 eV all of them do, a spread of 0.67 eV. The first polarisation lies at 41° from b and the last at 41° from b, 79° apart.", "Up to 11 eV, the mean ε₂, smoothed by 0.1 eV, has 6 peaks, of which the lowest in energy and the most prominent are 4.6 at 4.5 eV, 2.0 at 5.9 eV, 1.5 at 6.9 eV and 1.8 at 9.3 eV.", "The remaining notes are on the crystal's structure and ground state.", "Its volume ends 7% smaller than in the measured structure from which it began. The calculation leaves out thermal and zero-point expansion."]}, "run_times": {"this_property": ["HSE06 single point with band energies (54 atoms, 12 k-points, bands at 4 k-points): 20 s on 16 vCPUs (AMD EPYC).", "r²SCAN+rVV10 single point with independent-particle optics (54 atoms, 40 k-points, 210 bands, k·p interpolation between the k-points): 28 s on 16 vCPUs (AMD EPYC).", "r²SCAN+rVV10 single point with independent-particle optics (54 atoms, 40 k-points, 1 k-point for the optics, 74 empty bands): 17 s on 16 vCPUs (AMD EPYC).", "Together these used 17 vCPU-minutes."]}}